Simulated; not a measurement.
{"formula": "CuHAsO4·H2O", "space_group": "P-1", "property": "relaxed structure and formation energy", "method": {"name": "r²SCAN+rVV10", "program": "dft", "known_error": "On layered crystals in our tests, it missed measured formation enthalpies by 0.08 eV per atom and volumes by 1.9% on average. Its competing phases and elements may have used any of our builds. Put on one zero, their energies agreed within 0.13 meV per atom in nine of ten, but about one magnetic run in fifty ended in another state."}, "notes": ["The hull is built from a list of measured and predicted phases of these elements, in the same method. Most of those were relaxed by a learned potential and then loosely by DFT, which in a few left the potential's cell as it was.", "In our tests the cohesive energies of 22 transition metals missed by 0.4 eV per atom on average, and a compound carries its elements' errors in proportion.", "The formation energy leaves out zero-point energy, which matters with so much hydrogen.", "A label such as Cu1 counts that element's sites, in the structure's order.", "Our list of phases has no other structure of this formula, so none was compared.", "Its gap is called direct or indirect in the zone of the magnetic cell, which is twice as large as the crystal's primitive cell and folds its bands.", "Without a U, the gap in r²SCAN+rVV10 of a compound with moments on an open d shell can be several times too narrow.", "r²SCAN+rVV10 can choose the wrong magnetic order, or give one to a crystal that really has none."], "structure": {"cell": {"a": 6.401, "b": 8.042, "c": 15.52, "alpha": 86.45, "beta": 83.43, "gamma": 84.44}, "sites": [["Cu", "2i", 0.1116, 0.146, 0.0487], ["Cu", "2i", 0.1474, 0.0868, 0.4323], ["Cu", "2i", 0.3617, 0.3636, 0.5429], ["Cu", "2i", 0.3871, 0.4087, 0.9389], ["H", "2i", 0.0559, 0.1644, 0.2797], ["H", "2i", 0.0949, 0.9024, 0.1672], ["H", "2i", 0.1118, 0.6308, 0.2405], ["H", "2i", 0.1477, 0.3168, 0.3192], ["H", "2i", 0.1589, 0.5046, 0.6867], ["H", "2i", 0.2104, 0.6589, 0.8528], ["H", "2i", 0.2746, 1.0143, 0.1781], ["H", "2i", 0.3457, 0.9226, 0.7494], ["H", "2i", 0.3661, 0.8254, 0.3556], ["H", "2i", 0.3346, 0.6213, 0.6935], ["H", "2i", 0.3925, 0.3827, 0.775], ["H", "2i", 0.4312, 0.1984, 0.8221], ["As", "2i", 0.0852, 0.5579, 0.1031], ["As", "2i", 0.1404, 0.6363, 0.4105], ["As", "2i", 0.3511, 0.9732, 0.6043], ["As", "2i", 0.3944, 0.8552, 0.9059], ["O", "2i", 0.0218, 0.3739, 0.1471], ["O", "2i", 0.0797, 0.3236, 0.5213], ["O", "2i", 0.0993, 0.3439, 0.958], ["O", "2i", 0.0813, 0.6944, 0.1848], ["O", "2i", 0.1079, 0.5171, 0.3297], ["O", "2i", 0.1275, 0.0199, 0.1634], ["O", "2i", 0.158, 0.1928, 0.3171], ["O", "2i", 0.1513, 0.9541, 0.5436], ["O", "2i", 0.1662, 0.9124, 0.9657], ["O", "2i", 0.2082, 0.8255, 0.3597], ["O", "2i", 0.2709, 0.875, 0.7023], ["O", "2i", 0.3123, 0.5052, 0.6863], ["O", "2i", 0.3237, 0.5513, 0.0425], ["O", "2i", 0.3466, 0.5707, 0.4683], ["O", "2i", 0.3659, 0.6692, 0.8587], ["O", "2i", 0.3912, 0.1705, 0.6261], ["O", "2i", 0.4091, 0.1788, 0.0305], ["O", "2i", 0.4325, 0.1386, 0.4406], ["O", "2i", 0.4523, 0.3185, 0.8244], ["O", "2i", 0.4541, 0.9897, 0.8211]], "relaxed_in": "r²SCAN+rVV10", "before_relaxation": {"source": "a measured one from the Crystallography Open Database", "space_group": "P-1", "cell": {"a": 6.434, "b": 8.096, "c": 15.733, "alpha": 86.76, "beta": 84.48, "gamma": 84.44}, "sites": [["Cu", "2i", 0.113, 0.1461, 0.0465], ["Cu", "2i", 0.143, 0.0888, 0.4343], ["Cu", "2i", 0.3647, 0.3621, 0.5408], ["Cu", "2i", 0.3859, 0.4062, 0.9402], ["H", "2i", 0.04, 0.18, 0.279], ["H", "2i", 0.091, 0.907, 0.161], ["H", "2i", 0.116, 0.62, 0.237], ["H", "2i", 0.123, 0.317, 0.319], ["H", "2i", 0.169, 0.505, 0.681], ["H", "2i", 0.207, 0.669, 0.855], ["H", "2i", 0.247, 0.997, 0.195], ["H", "2i", 0.349, 0.917, 0.746], ["H", "2i", 0.354, 0.83, 0.365], ["H", "2i", 0.359, 0.603, 0.708], ["H", "2i", 0.382, 0.382, 0.779], ["H", "2i", 0.434, 0.192, 0.83], ["As", "2i", 0.0906, 0.5597, 0.1026], ["As", "2i", 0.1378, 0.6385, 0.4116], ["As", "2i", 0.355, 0.971, 0.6042], ["As", "2i", 0.3907, 0.8512, 0.9075], ["O", "2i", 0.0289, 0.3753, 0.1436], ["O", "2i", 0.0787, 0.3225, 0.5219], ["O", "2i", 0.095, 0.3434, 0.9571], ["O", "2i", 0.0978, 0.6886, 0.1841], ["O", "2i", 0.1046, 0.5222, 0.3312], ["O", "2i", 0.1291, 0.0217, 0.1599], ["O", "2i", 0.1398, 0.1946, 0.3208], ["O", "2i", 0.1559, 0.9551, 0.5436], ["O", "2i", 0.168, 0.9138, 0.9655], ["O", "2i", 0.2031, 0.8267, 0.3636], ["O", "2i", 0.2767, 0.8765, 0.6998], ["O", "2i", 0.3213, 0.5033, 0.6824], ["O", "2i", 0.3227, 0.5519, 0.0433], ["O", "2i", 0.345, 0.5688, 0.4672], ["O", "2i", 0.3555, 0.6661, 0.8635], ["O", "2i", 0.3999, 0.1675, 0.6225], ["O", "2i", 0.4115, 0.1819, 0.0304], ["O", "2i", 0.4312, 0.1404, 0.439], ["O", "2i", 0.4383, 0.3135, 0.8267], ["O", "2i", 0.45, 0.9822, 0.8237]]}}, "values": {"formation_energy_eV_per_atom": -1.12, "energy_above_hull_meV_per_atom": 0, "cohesive_energy_eV_per_atom": 3.96, "band_gap_eV": 1.09, "gap_is_direct": true, "least_direct_gap_eV": 1.09, "density_g_per_cm3": 3.73, "volume_Å3_per_atom": 9.86, "magnetic_order": "antiferromagnetic", "kind_of_order_is_decided_in_this_method": true, "net_moment_μB_per_formula_unit": 0.0, "dimensions_of_bonding": 2, "is_polar": false, "nearest_neighbours_Å": {"H–O": 0.97, "As–O": 1.66, "Cu–O": 1.92}, "neighbours": {"Cu1 and Cu2": "6 O (4 at 1.92 to 2.06 and 2 at 2.32 to 2.44 Å) [CuO₆ octahedron, uneven bonds, angles 75 to 104°]", "Cu3": "6 O (4 at 1.93 to 1.98 and 2 at 2.46 to 2.54 Å)", "Cu4": "6 O (4 at 1.95 to 2.01 and 2 at 2.26 to 2.37 Å) [CuO₆ octahedron, uneven bonds, angles 76 to 106°]", "H1 and H10": "1 O at 0.97 Å, facing 1 O at 2.05 to 2.13 Å (O–H···O 135 to 160°)", "H2, H3, H4, H6, H7, H8, H9, H11 and H12": "1 O at 0.98 to 1.03 Å, facing 1 O at 1.53 to 1.74 Å (O–H···O 166 to 178°)", "H5": "1 O at 0.98 Å, facing 1 O at 1.78 Å (O–H···O 170°)", "As1, As2, As3 and As4": "4 O at 1.66 to 1.74 Å [AsO₄ tetrahedron, angles 102 to 116°]", "O1": "1 H at 1.53 Å (bonded to another atom), 1 As at 1.66 Å and 1 Cu at 2.44 Å (As–O–Cu 113°)", "O2, O9, O17 and O18": "1 As at 1.68 Å and 2 Cu (1 at 1.92 to 1.93 and 1 at 2.26 to 2.46 Å)", "O3, O8, O13 and O14": "1 As at 1.70 Å and 2 Cu at 1.95 to 2.06 Å", "O4 and O11": "1 H at 1.01 to 1.03 Å and 1 As at 1.72 to 1.73 Å", "O5": "2 H at 1.61 and 1.62 Å (bonded to other atoms) and 1 As at 1.67 Å", "O6, O7 and O19": "2 H at 0.97 to 1.00 Å (104 to 110° apart) and 1 Cu at 1.93 to 2.00 Å", "O10 and O15": "1 H at 1.01 to 1.02 Å, 1 As at 1.74 Å and 1 Cu at 2.37 to 2.42 Å (As–O–Cu 122 to 123°)", "O12": "2 H at 0.97 and 0.98 Å (105° apart) and 1 Cu at 2.54 Å", "O16": "1 H at 1.61 Å (bonded to another atom), 1 As at 1.69 Å and 1 Cu at 1.97 Å (As–O–Cu 124°)", "O20": "1 H at 1.53 Å (bonded to another atom) and 1 As at 1.68 Å"}, "shortest_distances_of_other_pairs_Å": {"Cu–Cu": 3.03}, "lowest_mixture_of_other_formulas": [{"formula": "H2O", "space_group": "R-3", "share_of_atoms": 0.45, "formation_energy_eV_per_atom": -1.067, "structure_is_from": "the Materials Project"}, {"formula": "Cu3(AsO4)2", "space_group": "P2_1/c", "share_of_atoms": 0.325, "formation_energy_eV_per_atom": -1.12, "structure_is_from": "the Materials Project"}, {"formula": "CuAs2O6", "space_group": "C2/m", "share_of_atoms": 0.225, "formation_energy_eV_per_atom": -1.227, "structure_is_from": "Alexandria"}], "energy_above_that_mixture_meV_per_atom": 0}, "measured": ["Measured at an unlisted temperature: a = 6.434 Å, b = 8.096 Å, c = 15.733 Å, α = 86.76°, β = 84.48° and γ = 84.44° (Cooper and Hawthorne, The Canadian Mineralogist 33, 1111, 1995; COD 9004393). The relaxed volume is 2.7% smaller. In the measured cell, the relaxed fractional coordinates put every atom but H within 0.13 Å of its measured place, and every H within 0.34 Å. A measured place of H is often rough, above all where it was found with X-rays, which hardly see H and put it too near the atom that it is bonded to.", "Measured: density 3.65 g/cm³.", "Measured: density 3.7 g/cm³ (geminite, single crystal, measured specific gravity).", "Measured: formation enthalpy -1112 kJ/mol for CuAsO5H3 (triclinic geminite, powder, 298.15 K, acid-solution calorimetry).", "Measured: volume 10.14 Å³/atom (diffraction)."], "notes_on_the_results": {"notes": ["DFT reaches this structure both by itself and after a learned potential has taken the relaxation's first steps. No distortion of lower symmetry was looked for, except any that an order of spins or orbitals brings, so the crystal may be unstable against one.", "Through its 6 O, each Cu shares edges with 2 Cu, and corners with 5 As. Through its 4 O, each As shares corners with 5 Cu.", "The strongest bonds, judged by their lengths, form layers and separate H₂O groups, and the shortest contact between those is H–O at 1.53 Å. Between atoms other than H it is Cu–O at 2.54 Å.", "The formation energy is relative to fcc Cu, H₂ molecules, grey As and O₂ molecules.", "The relaxed crystal is itself among the listed phases, one from the Materials Project, and the Materials Project or the COD lists a sample in its space group."]}, "run_times": {"relaxation_and_ground_state": ["The learned potential PET-MAD, first guess at the structure, which DFT may not use (80 atoms): 42 s on 4 vCPUs (AMD EPYC).", "r²SCAN+rVV10 single point, 61 runs: from 20 s (80 atoms, 18 k-points, spin-polarised) to 5.7 min (160 atoms, 15 k-points, spin-polarised, light settings) on 16 vCPUs, summing to 93 min.", "r²SCAN+rVV10 relaxation, 8 runs (spin-polarised): from 78 s (80 atoms, 60 k-points, 2 steps) to 6.5 min (80 atoms, 30 k-points, 8 steps) on 16 vCPUs, summing to 28 min.", "r²SCAN+rVV10 single point with band energies, 2 runs (160 atoms, 30 k-points, spin-polarised): 5.2 min (bands at 37 k-points) and 8.4 min (bands at 45 k-points) on 16 vCPUs (Intel Xeon).", "Together these used 36 vCPU-hours."]}}